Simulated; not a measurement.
{"formula": "K6CaI8", "space_group": "Fm-3m", "property": "refractive index and optical absorption", "method": {"name": "r²SCAN with spin–orbit coupling, by independent particles, with the shift that would give HSE06's gap without the coupling, and without excitons, local fields or phonons", "program": "dft", "known_error": "In our tests it missed 15 measured gaps of compounds of Tl, Pb or Bi by 0.4 eV on average, mostly too low, and eight refractive indices were 4% too high."}, "notes": ["Each transition is smeared by 0.1 eV, which limits how well an onset is placed.", "The onsets rest on HSE06's gap, which is too narrow in such halides, and leave out excitons, which lower a real edge and so take back part of that error. In our tests on five, that gap lay from 1.5 eV under the measured edge of absorption to 0.3 above it.", "The remaining notes are on the crystal's structure and ground state.", "The gap of a halide in r²SCAN+rVV10 is typically 25 to 35% too narrow, by our tests.", "With spin–orbit coupling a gap in r²SCAN+rVV10 is usually too narrow, so it needn't be nearer the real one than the gap without."], "values": {"refractive_index_at_long_wavelengths": 1.73, "electronic_permittivity": 2.99, "refractive_index_at_589_nm": 1.77, "abbe_number": 25, "onset_of_direct_absorption_at_1_per_μm_eV": 4.83, "onset_above_band_gap_eV": 0.02, "onset_of_direct_absorption_at_10_per_μm_eV": 5.42, "direct_absorption_at_589_nm_per_μm": 0, "efficiency_of_an_ideal_solar_cell_0.5_μm_thick_by_direct_absorption_percent": 0.0}, "structure": {"cell": {"a": 13.918}, "sites": [["K", "24d", 0, 0.25, 0.25], ["Ca", "4a", 0, 0, 0], ["I", "8c", 0.25, 0.25, 0.25], ["I", "24e", 0.2274, 0, 0]], "relaxed_in": "r²SCAN+rVV10", "starting_structure": "a guess, made by putting other elements into another crystal's structure, and relaxing or resizing it with learned potentials"}, "ground_state": {"method": "r²SCAN+rVV10", "program": "dft", "energy_above_hull_meV_per_atom": 10, "magnetic_order": "none"}, "notes_on_the_results": {"notes": ["Every transition is moved up by 0.33 eV, which without the coupling would make the least direct gap 5.13 eV, as in HSE06. The coupling narrows r²SCAN's least direct gap by 0.32 eV, to 4.48 eV, which the shift makes 4.81 eV. It narrows r²SCAN's band gap by 0.32 eV, and the same change turns the 5.13 eV in HSE06 into 4.81 eV.", "Up to 12 eV, the mean ε₂, smoothed by 0.1 eV, has peaks of 5.3 at 7.2 eV and 4.8 at 8.7 eV.", "Without the coupling, by the same functional and shift, absorption would reach 1 per μm at 5.13 eV, which is at its band gap of 5.13 eV; the index at 589 nm would be 1.77; the Abbe number would be 26.2; a film's efficiency would be 0.0%."]}, "run_times": {"this_property": ["r²SCAN single point, 2 runs (15 atoms): 13 s (16 k-points) and 20 s (4×4×4 k-mesh) on 4 vCPUs (Intel Xeon).", "r²SCAN single point with band energies (15 atoms, 16 k-points, bands at 22 k-points): 10 s on 16 vCPUs (Intel Xeon).", "r²SCAN single point with band energies (15 atoms, 16 k-points, bands at 2 k-points): 15 s on 4 vCPUs (Intel Xeon).", "HSE06 single point with band energies (15 atoms, 2×2×2 k-mesh, bands at 1 k-point): 14 s on 16 vCPUs (Intel Xeon).", "r²SCAN+SOC single point with band energies (15 atoms, 16 k-points, with a search for the band edges over many further k-points): 17 s on 16 vCPUs (Intel Xeon).", "r²SCAN+SOC single point with independent-particle optics (15 atoms, 3×3×3 k-mesh, 15×15×15 k-mesh for the optics, 432 bands): 24 min on 16 vCPUs (Intel Xeon).", "r²SCAN single point with independent-particle optics (15 atoms, 3×3×3 k-mesh, 15×15×15 k-mesh for the optics, 216 bands): 97 s on 16 vCPUs (Intel Xeon).", "r²SCAN single point with independent-particle optics (15 atoms, 3×3×3 k-mesh, 216 bands, k·p interpolation between the k-points): 92 s on 4 vCPUs (Intel Xeon).", "Together these used 7.1 vCPU-hours."]}}